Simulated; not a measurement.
{"formula": "Co2O3", "space_group": "Pbca", "property": "Bader charges", "method": {"name": "r²SCAN+U (U = 2.3 eV on Co), with Bader's analysis of the density", "program": "our DFT code", "known_error": "In our tests on over 100 crystals, our DFT code's and VASP's mean charges of an element differed by 0.01 e in the median, and by about 0.3 e at most, in perchlorates, where our DFT code's match a calculation with all the electrons."}, "notes": ["A Bader charge is not an oxidation state: in a salt it's usually smaller, and in an alloy it also counts how the atoms share the space.", "Our own script averages the atoms' charges, and gives any maximum of the density on a bond between two like atoms of a non-metal or metalloid to those atoms.", "The remaining notes are on the crystal's structure and ground state.", "In a compound of low-spin Fe, Co or Ni without moments, the gap in r²SCAN+U can be too wide as well as too narrow."], "caution": "The crystal's structure or ground state is in some doubt; see the notes after the results.", "structure": {"cell": {"a": 4.789, "b": 5.056, "c": 13.791}, "sites": [["Co", "8c", 0.0008, 0.1762, 0.0763], ["Co", "8c", 0.0004, 0.2462, 0.8235], ["O", "8c", 0.1425, 0.1139, 0.2027], ["O", "8c", 0.1509, 0.6617, 0.5513], ["O", "8c", 0.1966, 0.5331, 0.8764]], "relaxed_in": "r²SCAN+U (U = 2.3 eV on Co)", "starting_structure": "a guess, made by putting other elements into another crystal's structure, and relaxing or resizing it with learned potentials"}, "values": {"mean_charges_e": {"Co": 1.52, "O": -1.01}, "mean_basin_volumes_Å3": {"Co": 7.2, "O": 9.1}}, "ground_state": {"method": "r²SCAN+U", "program": "our DFT code", "energy_above_hull_meV_per_atom": 66, "magnetic_order": "none"}, "notes_on_the_results": {"notes": ["The remaining notes are on the crystal's structure and ground state.", "Another structure of this formula, one built by analogy with a form of Fe₂O₃, in space group R-3c, lies 22 meV per atom below the crystal."]}, "run_times": {"this_property": ["Our DFT code, r²SCAN+U single point with Bader charges (40 atoms, 120 k-points): 46 s on 16 vCPUs (AMD EPYC)."]}}